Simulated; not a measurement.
{"title": "A matched pair for the selective deposition of HfO₂: HfCp₂Me₂, with no inhibitor, on oxidised Mo and on SiO₂", "precursor": "HfCp₂Me₂ [bis(cyclopentadienyl)dimethylhafnium]", "series": ["Selective deposition: HfCp₂Me₂ [bis(cyclopentadienyl)dimethylhafnium], with no inhibitor, on two surfaces. The first is each member in turn, and the second is amorphous SiO₂ with 4.1 OH per nm²", "Selective deposition: each precursor, with no inhibitor, on two surfaces. The first is amorphous MoO₃ with 4.1 OH per nm² (a model of molybdenum's native oxide), and the second is amorphous SiO₂ with 4.1 OH per nm²"], "method": "Plane-wave PAW DFT, on periodic slabs. Learned potentials quenched any glass and proposed the poses and paths, and r²SCAN+rVV10 refined the lowest, so it gives the structures, bond lengths and charges. The other functionals' energies are single points on those structures, with hybrids only where the slab has a gap. A lower pose or path may exist, and only a few sorts of first reaction were searched.", "known_errors": "Such calculations failed our test of whether they predict a measured selectivity. A kinetic rule, which we fixed beforehand, turned their energies into a call of growth on one surface, on the other, or with no selectivity. It was right for 22 of 50 published cases (44%), where always saying “no selectivity” is right for 25. Of the 25 selective cases it got 6 and had 3 backwards, and it called 9 of the other 25 selective. Where all the functionals agreed it was right for 19 of 38. On 24 further cases it got 11, as does that same guess. This tests the slabs, the energies and that rule together, and says nothing of any one energy's accuracy. The simpler comparisons of rates that are given here weren't tested themselves, and neither they nor the methods' agreement should be read as a forecast of whether or where a film grows. Each surface is one small, ideal patch, which is taken to stay as it is. A rate is that of the most reactive site that was found, however scarce, so a face with few such sites can seem as reactive as one with many. Steps, grain boundaries, dirt, later reactions, the precursor's decomposition in the gas and the growth of nuclei are left out, so a ratio of first steps' rates isn't a film's selectivity. This method's transition states missed our check against measurements: r²SCAN+rVV10 put 18 of 19, mostly of small molecules on silicon and metals, lower against the gas than experiments do, and was off by 0.38 eV on average (76% of their mean size, or 3.7 decades in a rate at 250 °C), and rev-vdW-DF2 by 0.30 eV (59%). A second check judged r²SCAN+rVV10's mean errors by pass marks that we fixed beforehand. Its measurements are mostly of small molecules, and its desorptions mostly of weakly bound ones, near 200 K. The 55 free-energy barriers to desorption from metals were 22% off, mostly too high, which passes, but is no better than guessing one value for all (rev-vdW-DF2 was 30% off, mostly too low, and misses). Without Au and Ag r²SCAN+rVV10's error is 32%, which would miss. The 31 on bare oxides and graphite were 18% off, which passes (rev-vdW-DF2 was 29% off, and misses). The 20 prefactors of desorption were 1.5 decades off, mostly too high, which only just passes, but is no better than guessing one value for all. The 16 free-energy barriers to a first reaction on metals were 26% off, mostly too low, which misses (rev-vdW-DF2 was 26% off, mostly too low, and misses). The 14 free-energy barriers to a layer's decomposition on metals were 51% off, mostly too high, which misses, and is no better than guessing one value for all (rev-vdW-DF2 was 50% off, and misses). The worst was four times too high, in a perfect layer that left its fragments no free site, and 3 more layers gave no value. The 10 chances that a precursor reacts at a collision were 4.2 decades off, too high in 8, which misses, and is no better than guessing one value for all (rev-vdW-DF2 was 4.0 decades off, too high in 8, and misses). About half of those references are our estimates from the dose that saturates a face, whereas the calculation is for its best site. The 12 chances that H₂ or CH₄ reacts at a collision with a metal were 1.6 decades off, too high in 12, which passes (rev-vdW-DF2 was 1.0 decades off, too high in 10, and passes). The 43 full layers' densities were 27% off, which misses. On metals the outcome was right for 42 of 43 molecules that react on heating, and 18 of 27 that leave whole, which misses. Another 5 of its slowest cases hadn't ended. No rate was checked for a precursor of Mo, Ru or Hf, on a native oxide, or for any precursor on a layer. The SiO₂ slab isn't in its lowest form. The values here count from the slab as it was prepared, unless they say otherwise.", "definitions": "Energies are electronic ones, in eV, with no zero-point term. A binding energy, a top and a reaction energy count from the surface and the molecule apart, and are negative where they lie lower. A reaction's top is its highest saddle, or what stands in for one, and its products may lie higher still. Its barrier is that top above the whole molecule's bound state, as it's given. No barrier was searched between that state and the gas or a path's start, so the desorption barrier is taken as the binding's size. A reaction's values are those of the site where its path was followed, and its product may lie lower at another. A table of the fastest reaction's rates takes each method's own fastest at each temperature. A star marks what is bound to the surface, and ·H a molecule or ligand that has taken up a hydrogen.", "rates": {"about": "Rates are by transition-state theory, from each named method's energies on r²SCAN+rVV10's structures, with a value for each temperature. The spread is the range of the methods' logarithms. rev-vdW-DF2 and optB88-vdW are close kin, so their agreement shows little. Gases are ideal, with their translation, rigid rotation, symmetry number and spin. Calculated vibrations are r²SCAN+rVV10's harmonic ones, of the whole molecule and of the surface's light atoms that it engages. A small imaginary one counts as real, and any under 50 cm⁻¹ is raised to that. Estimated vibrations come from a rule of ours, which turns a gas's rigid motions into soft vibrations and is fitted to calculated ones, so their prefactors are only typical ones. On 919 calculated states, most of them outside that fit, it misses the free energy's thermal part by 12% on average (about 13-fold in a rate at 280 °C), and by far more with bulky ligands, so it's shifted to match a like calculated state where there is one. Every site is taken to cover 0.2 nm², to match the calculated one, to ignore its neighbours and to trap each molecule that strikes it while it's empty. Desorption follows from that by detailed balance. “At once” marks a constant over kT/h, about 10¹³ s⁻¹, where this theory fails and no spread is given. A reaction's rate is how fast an unreacted site is converted for good, if that were its only reaction. A product can fall back until its by-product leaves, or until a further step uses it up, which is assumed to take a second. Only the time that a site spends unreacted is counted, so a rate can exceed that step's. A reaction with no barrier, whose product lies below the bound molecule, is taken straight from the gas, with no wait as that molecule, so its rate is an upper limit. The rate includes the wait for a molecule, so it can't exceed the collisions, and methods that all reach that limit may still differ on the barrier. Tunnelling, other conformers and a weakly bound molecule's free gliding are left out, so the spread isn't the whole error. These are single steps on an ideal face, and not rates of growth.", "celsius": [150, 250, 350], "pressures_Pa": {"precursor": 10}}, "surfaces": {"oxidised Mo": {"is": "amorphous MoO₃ with 4.1 OH per nm² (a model of molybdenum's native oxide)", "note": "This is one patch of 1.5 nm² of one glass, whose sites differ from each other and from other patches'. It has a hollow about 5 Å deep. All of its Mo is Mo(VI), where a real native oxide has lower oxides and the metal beneath it, which can take or give electrons.", "slab's_band_edges_from_the_vacuum_eV": {"r²SCAN+rVV10": {"highest_filled": -8.36, "lowest_empty": -6.07}, "HSE06-D3(BJ)": {"highest_filled": -9.15, "lowest_empty": -5.84}}}, "SiO₂": {"is": "amorphous SiO₂ with 4.1 OH per nm²", "note": "This is one patch of 1.5 nm² of one glass, whose sites differ from each other and from other patches'. It has strained small rings, and hollows about 5 Å deep.", "slab's_band_edges_from_the_vacuum_eV": {"r²SCAN+rVV10": {"highest_filled": -8.15, "lowest_empty": -1.93}, "HSE06-D3(BJ)": {"highest_filled": -9.09, "lowest_empty": -1.75}}}}, "precursor_on_the_clean_surfaces": {"SiO₂": {"cell": "1.45 nm², 101 atoms before the gas, 1×1 k-points and 540 eV", "whole_molecule": {"shortest_distances_Å": {"its C to the face's H": 2.1}, "bader_charge_of_the_bound_molecule_e": 0.06, "binding_energy_eV": {"r²SCAN+rVV10": -1.2, "rev-vdW-DF2": -1.09, "optB88-vdW": -1.44, "HSE06-D3(BJ)": -1.35, "ωB97M-V": -1.3, "spread": "0.35 eV (29%)"}, "vibrations": "calculated", "desorption": {"log10_prefactor_per_second_at_250_C": 18.1, "log10_rate_constant_per_second": {"r²SCAN+rVV10": [5.3, 7.8, 9.4], "rev-vdW-DF2": [6.6, 8.9, 10.3], "optB88-vdW": [2.4, 5.5, 7.5], "HSE06-D3(BJ)": [3.4, 6.3, 8.2], "ωB97M-V": [4.1, 6.8, 8.6], "spread": [4.2, 3.4, 2.8]}}}, "fastest_reaction_by_r²SCAN+rVV10_at_250_C": {"equation": "O–H* + HfCp₂Me₂ → O–Hf(C₅H₅)₂Me* + CH₄", "doubts": ["Some of these results are doubtful; see the notes after them."], "sort": "exchange of its Me with the face's O–H", "lengths_at_its_top_Å": {"O–H, parting": 1.31, "Hf–C, parting": 2.43, "H–C, forming": 1.32, "Hf–O, forming": 3.58}, "barrier_eV": {"r²SCAN+rVV10": 0.46, "rev-vdW-DF2": 0.36, "optB88-vdW": 0.38, "HSE06-D3(BJ)": 0.51, "ωB97M-V": 0.64, "spread": "0.28 eV (61%)"}, "reaction_energy_with_the_by_product_in_the_gas_eV": {"r²SCAN+rVV10": -2.51, "rev-vdW-DF2": -2.42, "optB88-vdW": -2.74, "HSE06-D3(BJ)": -2.58, "ωB97M-V": -2.59, "spread": "0.32 eV (13%)"}, "desorption_barrier_of_the_by_product_eV": {"r²SCAN+rVV10": 0.16, "rev-vdW-DF2": 0.15, "optB88-vdW": 0.22, "HSE06-D3(BJ)": 0.18, "ωB97M-V": 0.18, "spread": "0.07 eV (44%)"}, "vibrations": "calculated", "log10_prefactor_per_second_at_250_C": 12.4, "notes_on_the_results": {"doubts": ["Another proposed path, which might be lower, came to nothing in DFT."]}}, "log10_rate_of_the_fastest_reaction_per_site_per_second": {"r²SCAN+rVV10": [4.1, 4.1, 3.7], "rev-vdW-DF2": [4.1, 4.0, 3.7], "optB88-vdW": [4.1, 4.1, 4.1], "HSE06-D3(BJ)": [4.1, 4.1, 4.0], "ωB97M-V": [4.1, 3.9, 3.3], "spread": [0.0, 0.2, 0.8]}, "other_reactions": [{"equation": "O–H* + HfCp₂Me₂ → O–Hf(C₅H₅)Me₂* + CpH", "doubts": ["Some of these results are doubtful; see the notes after them."], "r²SCAN+rVV10": {"reaction_energy_with_the_by_product_in_the_gas_eV": -0.49}, "notes_on_the_results": {"doubts": ["Its saddle is very loose, or another motion's."]}}]}}, "comparison": {"about": "These are calculated steps on ideal slabs, and no forecast of whether or where a film grows, even where the methods agree. A rule that we built on such steps called 22 of 50 published cases of selective deposition rightly (44%), where always saying “no selectivity” gets 25. What follows comes from the same states as the rates above. The precursor's uptake is how often an empty site gains it for at least a second. Where the bound molecule stays that long, every collision is assumed to count, less any that a calculated saddle before that state turns back. Otherwise it's the collisions times the chance of its likeliest reaction that leaves its central atom there. It has a range where a product can fall back or carry that atom off, or where the whole molecule, if it ignored its neighbours, would fill most sites but leaves within a second, as the further step that uses that state up takes a second or no time. Where r²SCAN+rVV10 has a by-product leave within that second, its calculated exit is the further step, and gives no range.", "log10_of_the_precursor's_uptake_on_oxidised Mo_over_that_on_SiO₂": {"r²SCAN+rVV10": [0.0, 0.0, 0.3], "rev-vdW-DF2": [0.0, 0.1, 0.4], "optB88-vdW": [0.0, 0.0, 0.0], "HSE06-D3(BJ)": [0.0, 0.0, 0.1], "spread": [0.0, 0.1, 0.4]}, "at_250_C": "By r²SCAN+rVV10, on oxidised Mo the precursor is taken up by reacting (HfCp₂Me₂ → HfC₁₂H₁₆*, with new covalent bonds), at about 10^4 s⁻¹. On oxidised Mo DFT didn't search for a barrier on the way to that path's start, so the rate may be too high. On SiO₂ the precursor is taken up by reacting (O–H* + HfCp₂Me₂ → O–Hf(C₅H₅)₂Me* + CH₄), at about 10^4 s⁻¹. Its calculated uptake is within tenfold on the two by all 4 methods. It's over 1 s⁻¹ on both by all 4 methods."}, "run_times": {"about": "Measured hours of all the calculations that this pair draws on, most of which other records share. A card is a GPU.", "programs": ["dft", "dft", "PET-MAD-S 1.6.0", "simple-dftd3 1.7"], "r²SCAN+rVV10": {"core_hours": 519.77, "card_hours": 0.28}, "rev-vdW-DF2": {"core_hours": 9.0}, "optB88-vdW": {"core_hours": 11.14}, "HSE06-D3(BJ)": {"core_hours": 36.5, "card_hours": 0.07}, "ωB97M-V": {"core_hours": 20.81, "card_hours": 0.15}, "searches, and other runs": {"core_hours": 240.0, "card_hours": 0.21}}}